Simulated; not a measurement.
{"formula": "TaNb2Mn", "space_group": "P4/mmm", "property": "magnetic ground state among collinear orders", "method": {"name": "r²SCAN", "program": "dft", "known_error": "On metals of V to Ni other than oxides and halides in our tests, it told rightly whether a magnet has a net moment or is an antiferromagnet in 82 of 96, made strong magnets' net moments 14% too large on average, and gave moments to 13 of 22 that have no magnetic order. Its competing phases and elements may have used any of our builds. Put on one zero, their energies agreed within 0.13 meV per atom in nine of ten, but about one magnetic run in fifty ended in another state."}, "notes": ["The moments are spins alone, and a site's is that within a sphere whose radius is about 0.4 of its atom's shortest bond.", "The values with spin–orbit coupling rest on a further run, with no atom moved and the spins started along c. All the others leave it out.", "Plain r²SCAN's moments in the antiferromagnetic metals that we tested were about right where the measured ones are large, but 1 to 2 μB too high where those are about 2 μB or less. Plain r²SCAN also gives moments, small or large, to many metals that have no magnetic order."], "caution": "Some of these results are doubtful; see the notes after them.", "values": {"magnetic_order": "antiferromagnetic", "kind_of_order_is_decided_in_this_method": true, "net_moment_μB_per_formula_unit": 0.0, "site_moments_μB": {"Nb": [0.54, -0.54], "Mn": [2.75, -2.75]}, "with_spin_orbit": {"sizes_of_spin_moments_μB": {"Nb": 0.53, "Mn": 2.74}}, "without_it_on_the_same_k_points": {"sizes_of_spin_moments_μB": {"Nb": 0.54, "Mn": 2.75}}, "list_of_orders": [{"order": "the ground state's order (spins opposed in none of the Mn–Mn pairs at 3.23 Å, all at 6.42 Å and none at 6.47 Å)", "energy_meV_per_magnetic_atom": -42}, {"order": "parallel spins", "energy_meV_per_magnetic_atom": 0}, {"order": "spins opposed in half of the Mn–Mn pairs at 3.23 Å, all at 6.42 Å and none at 6.47 Å", "energy_meV_per_magnetic_atom": 78}]}, "structure": {"cell": {"a": 3.234, "c": 6.424}, "sites": [["Ta", "1a", 0, 0, 0], ["Nb", "2h", 0.5, 0.5, 0.259], ["Mn", "1b", 0, 0, 0.5]], "relaxed_in": "r²SCAN", "starting_structure": "a calculated one from the Alexandria database"}, "ground_state": {"method": "r²SCAN", "program": "dft", "energy_above_hull_meV_per_atom": 119}, "notes_on_the_results": {"notes": ["By their coarse meshes of k-points, the list's energies can be several meV off.", "Spins are parallel out to 4.57 Å, and opposed in all of the Mn–Mn pairs at 6.42 Å and in none at 6.47 Å. The spins form alternating (001) layers, 6.4 Å apart.", "This is the lowest state found from 17 collinear starts. The list's distances and energies, per Mn, are from rougher runs with fewer k-points, on one structure close to the final one. With the two compared states relaxed and with the full k-points, this state lies 38 meV per Mn below parallel spins."]}}